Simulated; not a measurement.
{"formula": "Sc5TiN6", "space_group": "C2/m", "property": "pair of antisites", "of": {"defect": "Sc and Ti on each other's sites", "charge": 0}, "method": {"name": "r²SCAN supercell, relaxed in a fixed cell", "program": "dft", "known_error": "It wasn't checked against measurement; in our tests larger cells changed it by up to 0.52 eV, and may change it by more where the two atoms aren't neighbours or leave their sites."}, "notes": ["Two nearby atoms of unlike elements, from among Sc and Ti, were exchanged in a supercell of 72 atoms that repeats every 9.4 Å, and all atoms were relaxed in the fixed cell.", "An element's sites are numbered in the order in which the structure lists them."], "structure": {"cell": {"a": 5.443, "b": 9.426, "c": 5.442, "beta": 109.5}, "sites": [["Sc", "2a", 0, 0, 0], ["Sc", "4g", 0, 0.3338, 0], ["Sc", "4h", 0, 0.1666, 0.5], ["Ti", "2d", 0, 0.5, 0.5], ["N", "4i", 0.2579, 0, 0.7439], ["N", "8j", 0.2431, 0.3382, 0.7441]], "relaxed_in": "r²SCAN", "starting_structure": "a calculated one from the Alexandria database"}, "values": {"energy_to_exchange_two_nearby_atoms_eV": 0.04}, "ground_state": {"method": "r²SCAN", "program": "dft", "energy_above_hull_meV_per_atom": 0, "magnetic_order": "none"}, "notes_on_the_results": {"notes": ["The cheapest pair is Sc3–Ti (3.14 Å), whose exchange takes 0.04 eV.", "The mean distance to the atoms that were nearest to each site goes from 2.23 to 2.16 Å with Ti on Sc3's site (6 N) and from 2.16 to 2.23 Å with Sc on Ti's site (6 N).", "A learned potential (PET-OMat) gave DFT its first guesses, and found no other low minimum by pushing the atoms around this pair, leaving aside any in which it goes back. Also relaxed: Sc2–Ti (3.14 Å), 0.08 eV higher; Sc1–Ti (3.14 Å), 0.09 eV higher."]}, "run_times": {"this_property": ["The learned potential PET-OMat, relaxations of a supercell with an antisite pair (72 atoms, 3 defect positions): 31 s on 16 vCPUs (AMD EPYC).", "r²SCAN relaxation in a fixed cell, 4 runs (72 atoms, 3×3×3 k-mesh, 4 steps): 40 to 59 s each on 16 vCPUs (AMD EPYC), summing to 3.1 min.", "r²SCAN single point, 9 runs (72 atoms): from 31 s (3×3×3 k-mesh, spin-polarised) to 4.0 min (180 k-points) on 16 vCPUs (AMD EPYC), summing to 15 min.", "r²SCAN single point, 2 runs (12 atoms): 10 s (162 k-points) and 69 s (1,080 k-points) on 4 vCPUs (Intel Xeon).", "Together these used 5.1 vCPU-hours.", "Its runs, timed or not, include those on the perfect crystal."]}}